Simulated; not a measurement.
{"formula": "Sr2Pt4ZnAs3", "space_group": "P-4m2", "property": "electric field gradients and quadrupole couplings", "method": {"name": "r²SCAN", "program": "dft", "known_error": "In our tests on 74 crystals, 83 quadrupole couplings of various elements lay typically 10% from the measured ones, and within 25% four times in five, though small ones can be far off."}, "notes": ["The gradients are for atoms at rest. Vzz is the tensor's principal value of largest size. A coupling is the size of eQVzz/h, for the isotope's tabulated quadrupole moment Q (Stone, IAEA, INDC(NDS)-0833, 2021). A site's number counts its element's sites in the structure's order.", "Spin–orbit coupling is left out, which can move the gradients at and beside Pt. In our tests it moved some heavy elements' by next to nothing, and Bi's in Bi₂Se₃ by over half."], "caution": "Some of these results are doubtful; see the notes after them.", "structure": {"cell": {"a": 4.448, "c": 9.98}, "sites": [["Sr", "2g", 0, 0.5, 0.251], ["Pt", "1a", 0, 0, 0], ["Pt", "1b", 0.5, 0.5, 0], ["Pt", "2g", 0, 0.5, 0.6208], ["Zn", "1c", 0.5, 0.5, 0.5], ["As", "1d", 0, 0, 0.5], ["As", "2g", 0, 0.5, 0.8721]], "relaxed_in": "r²SCAN", "starting_structure": "a calculated one from the Alexandria database"}, "values": {"sites": {"Sr": {"Vzz_1e21_V_per_m2": -0.46, "asymmetry": 0.48, "isotope": "87Sr", "quadrupole_coupling_size_MHz": 3.39, "highest_NQR_line_MHz": 0.554}, "Pt1": {"Vzz_1e21_V_per_m2": null}, "Pt2": {"Vzz_1e21_V_per_m2": null}, "Pt3": {"Vzz_1e21_V_per_m2": null}, "Zn": {"Vzz_1e21_V_per_m2": 2.58, "asymmetry": 0.0, "isotope": "67Zn", "quadrupole_coupling_size_MHz": 7.6, "highest_NQR_line_MHz": 2.28}, "As1": {"Vzz_1e21_V_per_m2": -4.92, "asymmetry": 0.0, "Vzz_axis": "along c", "isotope": "75As", "quadrupole_coupling_size_MHz": 37.0, "highest_NQR_line_MHz": 18.5}, "As2": {"Vzz_1e21_V_per_m2": -1.18, "asymmetry": 0.83, "Vzz_axis": "at right angles to c", "isotope": "75As", "quadrupole_coupling_size_MHz": 8.84, "highest_NQR_line_MHz": 4.9}}}, "ground_state": {"method": "r²SCAN", "program": "dft", "energy_above_hull_meV_per_atom": 95, "magnetic_order": "none"}, "notes_on_the_results": {"notes": ["In 10²¹ V/m², Vzz comes out as +6.29 (asymmetry 0.00) at Pt1, +5.35 (asymmetry 0.00) at Pt2 and +21.5 (asymmetry 0.15) at Pt3. That isn't given as a value, since it's what is left of large parts that cancel, on which our codes have disagreed.", "At As2, a coarser mesh of k-points changes the gradient by 6%.", "By Löwdin's projections, As1's p orbital along the axis of Vzz holds 1.26 electrons, and the two across it 1.24 each on average; As2's p orbital along the axis of Vzz holds 1.21 electrons, and the two across it 1.18 each on average. These counts move charge from anions to cations, so they compare only between sites with like neighbours, and to about 0.03 electron. In our tests an imbalance of under 0.2 electron followed the gradient poorly.", "At Sr and Zn, a coarser mesh of k-points may change the gradient by up to a quarter, or by 0.04 × 10²¹ V/m² where it is small.", "Where the asymmetry is near 1, Vzz's sign and axis say little."]}, "run_times": {"this_property": ["r²SCAN single point with electric field gradients, 2 runs (10 atoms): 24 s (968 k-points) and 33 s (1,944 k-points) on 16 vCPUs.", "r²SCAN single point (10 atoms, 432 k-points): 45 s on 4 vCPUs (AMD EPYC).", "Together these used 18 vCPU-minutes."]}}